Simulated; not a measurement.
{"formula": "HfOsSi", "space_group": "P-62m", "property": "plasma frequency and Fermi velocity", "method": {"name": "r²SCAN", "program": "The DFT code and BoltzTraP2 26.3.1", "known_error": "In our tests on 28 metals, its plasma frequencies missed the measured ones by 13% in the median and were mostly too high, most of all in the magnets Fe and FeSn, at 1.7 and 2.6 times the measured."}, "notes": ["BoltzTraP2 interpolated the bands from 312 irreducible k-points. The sums over the Fermi surface are at 300 K, without spin–orbit coupling. The plasma frequency is Drude's, unscreened. All electrons are taken to have one mean free path λ, which isn't calculated. Correlations that make electrons heavier are left out.", "The remaining notes are on the crystal's structure and ground state.", "A real form can lie above another if it is made at high pressure or temperature. DFT can also misrank two forms, as r²SCAN puts rutile above anatase, and hcp Co above bcc."], "caution": "The crystal's structure or ground state is in some doubt; see the notes after the results.", "values": {"plasma_frequency_eV": 4.34, "rms_fermi_velocity_1e5_m_per_s": 5.36, "resistivity_times_mean_free_path_1e-16_ohm_m2": 14.9, "lowest_plasma_frequency_eV": 2.51, "highest_plasma_frequency_eV": 6.63, "resistivity_times_mean_free_path_along_best_axis_1e-16_ohm_m2": 6.93, "resistivity_times_mean_free_path_along_worst_axis_1e-16_ohm_m2": 35.2}, "structure": {"cell": {"a": 6.599, "c": 3.722}, "sites": [["Hf", "3f", 0.4161, 0, 0], ["Os", "3g", 0.7533, 0, 0.5], ["Si", "1a", 0, 0, 0], ["Si", "2d", "1/3", "2/3", 0.5]], "relaxed_in": "r²SCAN", "starting_structure": "a calculated one from the Materials Project"}, "ground_state": {"method": "r²SCAN", "program": "dft", "energy_above_hull_meV_per_atom": 18, "magnetic_order": "none"}, "notes_on_the_results": {"notes": ["The plasma frequency is 2.51 eV in the ab plane and 6.63 along c, with a root mean square of 4.34. On their own k-mesh, these sums have 0.39 states per eV and atom at the Fermi level.", "The resistivity times λ is 35.2 × 10⁻¹⁶ Ω m² in the ab plane and 6.93 along c, with a harmonic mean of 14.9.", "The remaining notes are on the crystal's structure and ground state.", "The crystal lies 18 meV per atom above another structure of this formula, one from the Materials Project in space group Ima2."]}, "run_times": {"this_property": ["r²SCAN single point with band energies, 2 runs (9 atoms, 396 k-points): 30 s (bands at 56 k-points) and 47 s (bands at 140 k-points) on 4 vCPUs (AMD EPYC).", "r²SCAN single point with band energies, 3 runs (9 atoms, 396 k-points): from 16 s (bands at 312 k-points) to 24 s (bands at 320 k-points) on 16 vCPUs (AMD EPYC), summing to 63 s.", "BoltzTraP2, band interpolation and Boltzmann transport, 3 runs (9 atoms, 5 bands): from 3 s (56 irreducible k-points) to 6 s (312 irreducible k-points) on 4 vCPUs (AMD EPYC), summing to 13 s.", "Together these used 23 vCPU-minutes."]}}